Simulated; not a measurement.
{"formula": "Nd3ReO7", "space_group": "Cmcm", "property": "altermagnetism and spin splitting", "method": {"name": "r²SCAN", "program": "our DFT code", "known_error": "Its classing of a given order agreed with a second analysis for all 137 antiferromagnets in our tests, and r²SCAN overstated the largest splitting by 40% in the one metal that we set against photoemission (Yang et al., arXiv:2405.12575)."}, "notes": ["These values belong to the calculated collinear order, which may well not be the real one, and another order would have others.", "A mean splitting is over a k-mesh with points where symmetry allows no splitting, which in our tests made it typically 5% too low, and can hide most of a small one.", "The class leaves out the moments of the 4f electrons that are held in the core, and so holds only while those have no order of their own.", "The remaining notes are on the crystal's structure and ground state.", "Nd is calculated as trivalent, with its 4f electrons held in the core, so their moment and levels are left out. Its PAW file is pslibrary's, regenerated with an added f projector that was set by agreement with VASP.", "r²SCAN can choose the wrong magnetic order, or give one to a crystal that really has none."], "caution": "The crystal's structure or ground state is in some doubt; see the notes after the results.", "structure": {"cell": {"a": 10.906, "b": 7.416, "c": 7.639}, "sites": [["Nd", "4a", 0, 0, 0], ["Nd", "8g", 0.221, 0.3059, 0.25], ["Re", "4b", 0, 0.5, 0], ["O", "4c", 0, 0.4222, 0.25], ["O", "8g", 0.1309, 0.0249, 0.25], ["O", "16h", 0.1253, 0.3154, 0.5383]], "relaxed_in": "r²SCAN", "starting_structure": "a measured one from the Crystallography Open Database"}, "values": {"is_altermagnet_without_4f_moments": true, "largest_spin_moment_within_a_sphere_without_4f_moments_μB": 0.84, "wave_type": "d", "mean_splitting_in_the_top_1_eV_of_filled_states_eV": 0.007, "mean_splitting_in_the_bottom_1_eV_of_empty_states_eV": 0.004, "largest_splitting_in_those_filled_states_eV": 0.028, "is_clearly_below_other_sorts_of_order": false, "best_other_order_less_best_altermagnet_meV_per_magnetic_atom": -0.2}, "ground_state": {"method": "r²SCAN", "program": "our DFT code", "energy_above_hull_meV_per_atom": 40, "magnetic_order_without_4f_moments": "antiferromagnetic"}, "notes_on_the_results": {"notes": ["In the calculated order, spins are opposed in all of the Re–Re pairs at 3.82 Å. The real crystal's pattern can be another.", "It is an altermagnet, of d-wave type. No translation or inversion takes one spin's atoms to the other's, but a twofold rotation does. So the two spins' bands are split, with a sign that changes across two surfaces through Γ. Of the orders that were searched, the best that isn't an altermagnet lies within 1 meV per Re of it, which is too close to rank. An order that alternates from cell to cell is no altermagnet. For each of the 5 distinct ways to double the cell, the one that is most like this order was also run, with no atom moved from this order's own relaxed structure. The lowest of those, which alternates across the (110) planes, lies within 1 meV per Re of it, which is too close to rank. The energy that is given for the best other order counts the lowest of the doubled cells too.", "The splittings leave out spin–orbit coupling, and are between each band and the same band of the other spin at its k-point. The largest splitting found in the top 1 eV of the filled states is 0.028 eV, between −0.16 and −0.13 eV from the valence top, at a point near k = (0.13, 0.38, 0.25). Bands are paired in order of energy, which understates a splitting where they cross. Here k is in the reciprocal axes of the conventional cell. Spin–orbit coupling can quench or turn the moments of Re, so the real order is unsure.", "The remaining notes are on the crystal's structure and ground state.", "Without a U, the gap in r²SCAN of a compound with moments on an open d shell can be several times too narrow.", "The ground state leaves out spin–orbit coupling, which is strong on Re, and can change or remove the moments, and with them the order and any gap."]}, "run_times": {"this_property": ["Our DFT code, r²SCAN single point, 6 runs (spin-polarised): from 13 s (22 atoms, 64 k-points) to 58 s (44 atoms, 32 k-points) on 16 vCPUs (AMD EPYC), summing to 4.2 min."]}}